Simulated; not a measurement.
{"formula": "AgInGeO4", "space_group": "I-4", "property": "band gap", "method": {"name": "HSE06, without phonons or spin–orbit coupling, but for the values that name the coupling", "program": "dft", "known_error": "In our tests on 80 compounds of Cu or Ag, HSE06 missed the measured gap by 0.35 eV on average, and was usually too narrow."}, "notes": ["HSE06's band edges were sought on its k-mesh, at points where the ground state's bands lie at or near their edges, and where its own levels pointed to a narrower gap. So a place that symmetry doesn't fix is usually taken from those bands, and is only rough.", "Coordinates of k are in the reciprocal axes of the conventional cell."], "structure": {"cell": {"a": 5.43, "c": 7.789}, "sites": [["Ag", "2a", 0, 0, 0], ["In", "2b", 0, 0, 0.5], ["Ge", "2c", 0, 0.5, 0.25], ["O", "8g", 0.1662, 0.2851, 0.3718]], "relaxed_in": "r²SCAN", "starting_structure": "a calculated one from the Alexandria database"}, "values": {"band_gap_eV": 2.26, "gap_type": "indirect", "valence_top_at": "near k = (0.12, 0.65, 0)", "conduction_bottom_at": "Γ", "least_direct_gap_eV": 2.56, "least_direct_gap_at": "Γ", "band_gap_with_spin_orbit_eV": 2.19}, "ground_state": {"method": "r²SCAN", "program": "dft", "energy_above_hull_meV_per_atom": 124, "band_gap_eV": 1.02, "magnetic_order": "none"}, "notes_on_the_results": {"notes": ["The gap with spin–orbit coupling is HSE06's, less the 0.07 eV that the coupling takes from the gap in r²SCAN on this structure."]}, "run_times": {"this_property": ["HSE06 single point with band energies (7 atoms, 5×5×5 k-mesh, bands at 5 k-points): 28 s on 16 vCPUs (AMD EPYC).", "r²SCAN+SOC single point with band energies (7 atoms, 75 k-points, with a search for the band edges over many further k-points): 20 s on 16 vCPUs (AMD EPYC).", "Together these used 13 vCPU-minutes.", "Of these, the runs added for a study of the band edges with spin–orbit coupling (methods run: r²SCAN+SOC) used 5.3 vCPU-minutes.", "A calculation may also rest on runs that weren't added for it."]}}